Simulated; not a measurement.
{"formula": "Ga2TeSeS", "space_group": "Cc", "property": "refractive index and optical absorption", "method": {"name": "r²SCAN+rVV10 by independent particles, moved to HSE06's gap, without excitons, local fields, phonons or spin–orbit coupling", "program": "dft", "known_error": "In our tests on 54 crystals with direct gaps over 1.2 eV, it missed the refractive index measured below the gap by 3% on average, while Abbe numbers were about a quarter too high, and absorption near the edge was often only half the measured."}, "notes": ["If p, d or f levels of Te form a band edge, spin–orbit coupling mixes them, which can shrink the spread between polarisations.", "The onsets share the error of HSE06's gap. In our tests on 150 semiconductors to which it gave 1 to 4 eV, HSE06 missed the measured gap by 0.3 eV on average, and was up to about 1 eV too narrow in ionic ones.", "The remaining notes are on the crystal's structure and ground state.", "The gap in r²SCAN+rVV10 is typically 20 to 30% too narrow, by our tests.", "With spin–orbit coupling a gap in r²SCAN+rVV10 is usually too narrow, so it needn't be nearer the real one than the gap without."], "caution": "Some of these results are doubtful; see the notes after them.", "structure": {"cell": {"a": 11.988, "b": 6.655, "c": 7.566, "beta": 120.22}, "sites": [["Ga", "4a", 0, 0.0626, 0], ["Ga", "4a", 0.1487, 0.3997, 0.4877], ["Te", "4a", 0.3522, 0.3692, 0.1042], ["Se", "4a", 0.0201, 0.414, 0.112], ["S", "4a", 0.1892, 0.0902, 0.6132]], "relaxed_in": "r²SCAN+rVV10", "starting_structure": "a calculated one from the Open Quantum Materials Database"}, "values": {"refractive_index_at_long_wavelengths": 2.67, "electronic_permittivity": 7.13, "refractive_index_at_589_nm": 2.92, "refractive_index_at_589_nm_by_polarisation": {"at 3° from a": 2.88, "along b": 2.94, "nearly perpendicular to the ab plane": 2.95}, "birefringence_at_long_wavelengths": 0.048, "birefringence_at_589_nm": 0.075, "abbe_number": null, "onset_of_direct_absorption_at_1_per_μm_eV": 2.43, "onset_above_band_gap_eV": 0.06, "onset_of_direct_absorption_at_10_per_μm_eV": 3.1, "direct_absorption_at_589_nm_per_μm": 0, "efficiency_of_an_ideal_solar_cell_0.5_μm_thick_by_direct_absorption_percent": 13.2}, "ground_state": {"method": "r²SCAN+rVV10", "program": "dft", "energy_above_hull_meV_per_atom": 40, "magnetic_order": "none"}, "notes_on_the_results": {"notes": ["Every transition is moved up by 0.49 eV, which makes the least direct gap 2.38 eV, as in HSE06. That is also its band gap.", "The transition across r²SCAN+rVV10's least direct gap, at Γ, is allowed: its Kane energy 2|p|²/m is 4.99 eV, as a mean over polarisations. That is summed over the 2 transitions within about 0.03 eV of the lowest.", "Some polarisation reaches 1 per μm at 2.40 eV, and at 2.79 eV all of them do, a spread of 0.38 eV. The first polarisation lies along b and the last perpendicular to the bc plane, 90° apart.", "Up to 9 eV, the mean ε₂, smoothed by 0.1 eV, has peaks of 11 at 4.8 eV and 11 at 6.2 eV.", "The mean index rises by 0.2711 from 656 to 486 nm, for an Abbe number of 7.1, which doesn't count, since the crystal absorbs at or near those wavelengths.", "Sunlight (AM1.5G) offers 7.8 mA/cm² above the band gap of 2.38 eV, of which a film 500 nm thick on a mirror, with no reflection at its front, absorbs 6.9. With only the radiative loss of a perfect absorber with that gap, a film's efficiency would be 13.2%.", "Spin–orbit coupling, which is left out, narrows the least direct gap by 0.17 eV, and may move the onsets by as much."]}, "run_times": {"this_property": ["HSE06 single point with band energies (10 atoms, 36 k-points, bands at 6 k-points): 27 s on 16 vCPUs (AMD EPYC).", "r²SCAN+rVV10 single point with independent-particle optics (10 atoms, 72 k-points, 36-point k-mesh for the optics, 112 bands, k·p interpolation between the k-points): 60 s on 4 vCPUs (AMD EPYC).", "r²SCAN+rVV10 single point with independent-particle optics (10 atoms, 72 k-points, 1 k-point for the optics, 19 empty bands): 48 s on 4 vCPUs (AMD EPYC).", "Together these used 14 vCPU-minutes."]}}